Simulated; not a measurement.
{"formula": "Fr2MoF5", "space_group": "P4/mmm", "property": "magnetic ordering temperature, exchange couplings and magnons", "method": {"name": "r²SCAN+U (U = 2.7 eV on Mo) fit to collinear orders' energies, with a classical Monte Carlo", "program": "The DFT code and UppASD 6.0.2", "known_error": "On oxides and fluorides with a U it was mostly too low, and came within a quarter of the measured ordering temperature for 7 of 9 in our first test but only 1 of 11 in a second, where it gave 0.1 to 2 times the measured one, and it was far too high for a ferromagnetic iodide."}, "notes": ["The couplings are from the energies of collinear orders, with the relaxed crystal held. 14 runs were made, in cells of up to 32 atoms. The k-meshes have 16 to 36 points.", "The magnons are from linear spin-wave theory without anisotropy.", "The Curie–Weiss temperature is much rougher than an ordering temperature, and can have the wrong sign where couplings compete.", "A coupling's neighbours are the number of such pairs that an atom of its first site has, on average.", "With the same couplings, quantum spins S would have mean-field and Curie–Weiss temperatures (S + 1)/S times as large as these classical ones.", "With a U the couplings and magnons may still be too strong. Classical spins order too low, which can hide that in the temperature.", "The values leave out spin–orbit coupling.", "The remaining notes are on the crystal's structure and ground state.", "Nearly all the compounds of Fr from which the hull is built are copies of like elements' compounds, so a missing competing phase is likelier than usual.", "The gap in r²SCAN+U may be too narrow, but a U on Mo or W can also open a gap in a crystal that is really a metal.", "r²SCAN+U can choose the wrong magnetic order, or give one to a crystal that really has none."], "caution": "Some of these results are doubtful; see the notes after them.", "values": {"neel_temperature_K": null, "mean_field_temperature_K": 84, "curie_weiss_temperature_K": -85, "model_keeps_the_order": true, "magnon_bandwidth_meV": 14, "fastest_magnon_speed_km_per_s": 9.1, "slowest_magnon_speed_km_per_s": 0.12, "mean_spins_with_what_they_induce_μB": {"Mo": 3.0}, "chief_couplings": [{"pair": "Mo–Mo", "distance_Å": 4.19, "neighbours": 2, "spins": "opposed", "J_meV": -10.9}, {"pair": "Mo–Mo", "distance_Å": 6.82, "neighbours": 4, "spins": "opposed", "J_meV": -0.01}, {"pair": "Mo–Mo", "distance_Å": 8.01, "neighbours": 8, "spins": "parallel", "J_meV": 0.0}, {"pair": "Mo–Mo", "distance_Å": 8.39, "neighbours": 2, "spins": "parallel", "J_meV": -0.04}]}, "structure": {"cell": {"a": 6.821, "c": 4.194}, "sites": [["Fr", "2e", 0, 0.5, 0.5], ["Mo", "1a", 0, 0, 0], ["F", "1b", 0, 0, 0.5], ["F", "4j", 0.2126, 0.2126, 0]], "relaxed_in": "r²SCAN+U (U = 2.7 eV on Mo)", "starting_structure": "a guess, made by putting other elements into another crystal's structure, with its cell estimated from like compounds, by learned potentials and a fit to DFT's volumes"}, "ground_state": {"method": "r²SCAN+U", "program": "dft", "energy_above_hull_meV_per_atom": 0, "magnetic_order": "antiferromagnetic"}, "notes_on_the_results": {"notes": ["They are fitted to E = −Σ J e·e over pairs of unit vectors, so a positive J favours parallel spins. There are 4 couplings, out to 8.4 Å, which take in those of longer bonds. The fit misses the energies by 0.00 meV per spin, where those energies span 22 meV per spin.", "All of one atom's couplings add up to: Mo +21.6 meV. In such a sum each counts as positive where it favours this order. In the model, parallel spins lie 22 meV per spin above this order, with the structure held.", "In the model this order is stable against every small turn, so no spiral, canting or other order lies lower.", "In a classical Monte Carlo (UppASD) it orders at 2.9 K, against 84 K in mean field. Its couplings of over a twentieth of the strongest join the spins only into chains. The Monte Carlo's figure then rests on what little holds the order together, and on the shape of the sample that was simulated, so it isn't given as a value. Whether and where the real crystal orders would also depend on quantum fluctuations and on the anisotropy, which is left out."]}, "run_times": {"this_property": ["r²SCAN+U single point, 12 runs (spin-polarised): from 29 s (16 atoms, 24 k-points) to 2.4 min (32 atoms, 16 k-points) on 4 vCPUs (Intel Xeon), summing to 14 min.", "r²SCAN+U single point, 2 runs (32 atoms, 18 k-points, spin-polarised): 23 to 64 s each on 16 vCPUs.", "UppASD, classical Heisenberg Monte Carlo temperature scan with the model's ground state and spin waves (2 spins and 16 couplings per cell, supercells of some thousands of spins): 25 s on 16 vCPUs (AMD EPYC).", "Together these used 85 vCPU-minutes."]}}